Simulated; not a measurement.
{"series": "Guests making the same hops into vacancies of amorphous TaC, in which only the guest changes", "guest": "Mo", "host": "amorphous TaC", "what": "One Mo atom on a site of Ta, hopping into a vacancy of that site's element beside it. A real glass needn't diffuse by vacancies, which can close up, above all when it's warm.", "method": "Plane-wave PAW DFT in our DFT code, in neutral cells at the host's own lattice, with a Gaussian smearing of 0.1 eV and no vibrational terms. r²SCAN relaxed the atoms to about 0.025 eV/Å, and ran climbing-image elastic bands to 0.06, at the one k-point (¼, ¼, ¼) and without the program's default test that a top has only one unstable direction. Its energies are single points with a search for lower electronic states, on a shifted 2×2×2 mesh, with a smooth cutoff centred on 510 eV, and are extrapolated to no smearing. PBEsol and RPBE have the same structures, scaled to the host's volume in that functional, with no relaxation or search of their own, so a very low barrier can come out negative. They start from r²SCAN's state, or for a foreign guest from V to Ni afresh, with a moment on it.", "search": "The learned potential PET-MAD-S 1.6 tried 24 random vacancies, each with up to three of its nearest like atoms. 20 stayed open at both ends of a hop with a barrier, and each took its easiest such hop. r²SCAN ran 12 of them for the host's own atom, and these are among those that it confirmed. So they aren't a fair sample of all its sites, and probably favour that atom over a guest. A guest starts from that atom's band. The potential also relaxed three bowed paths for it, and r²SCAN ran the lowest that went another way, if that was about as low. Other neighbours' hops, and the vacancy's way back round the guest, weren't tried.", "definitions": "The substitution energy is that of exchanging a host atom for the guest, with both elements as reservoirs. It and the binding count from any lower state to which the host relaxed once its atom was put back (host_settled_by_eV). A vacancy's formation energy is against its own element too. The binding is positive where the guest makes the vacancy cheaper to form. The barrier is the path's top over its start. The activation over the host's own atom is the guest's barrier, less that atom's on the same hop and less the binding. An element's reference is its crystal, relaxed in each functional: body-centred cubic Mo; body-centred cubic Ta. A rate is (kT/h) exp(−barrier/kT), with that prefactor assumed, for a guest that is already at the start. It ignores the hop back, and so is no rate of diffusion. Neighbours lie within 0.45 Å of the sum of the two covalent radii. Charges and volumes are Bader's, and are null where the program warned of unstable basins at or beside the guest, and for Be, whose charges proved erratic. Moments are Hirshfeld's, and in a host that is otherwise no magnet a small one on the cell alone may be an artefact. atoms_near lists those within 3.6 Å of the guest, by their x, y and z from it in Å. band is at the one k-point, and gives each image's distance of the guest from its start in Å, and its energy in eV. Of the other bands, an unfinished one was usually stopped as too high, so its top is no saddle, and one to no well ends under 0.05 eV below its top. band's_warnings are the program's own codes. estimated_change_at_a_relaxed_volume_eV comes from the pressures and the bulk modulus, and isn't included in any value.", "lab_check": "This sort of host hasn't been checked. In metallic glasses, changes between guests in the main method's mean activation over the host's own atom missed those in measured activation energies of diffusion by 105% of their size.", "known_errors": "Sites differ, and one guest's barriers in one host scatter by a median 60% of their mean. A missed path leaves a barrier too high. Twice as many bowed paths from another seed moved 48 barriers by a mean of 0.000 eV (0.0% of their mean size). Going from the one k-point to the mesh moved 1309 barriers of voids and vacancies by a mean of 0.05 eV (5% of their mean size), and a 3×3×3 mesh then moved 16 voids' barriers by a mean of 0.02 eV (1% of their mean size). VASP's r²SCAN, on the same structures, differed from 23 barriers by a mean of 0.005 eV (0.5% of their mean size). The test of a top's order left 13 voids' barriers unchanged, 12 of them in metallic glasses. Three more, in trial cells of nitrides, gave no comparison, as the repeat found a lower start. No larger cell was tried.", "the_host": {"cells": "3 periodic cells with no surface, chosen from four or five for a low energy and no strong Bragg peak, though so small a cell can be partly ordered or demixed. Learned potentials quenched them from the melt (NEP89, under 1 GPa, at about 800 K/ps; PET-MAD-S 1.6 at about 400 K/ps). The learned PET-MAD-S 1.6 annealed each briefly and kept whichever of 440 or more local disturbances, swaps of unlike atoms among them, lowered it, and r²SCAN relaxed it to about zero stress. Such a glass can still settle further, and a deposited film can be more porous, less pure or crystalline.", "atoms_in_a_cell": {"C": 56, "Ta": 56}, "in_r²SCAN_without_spin": {"density_g_cm3": 13.17, "one_cell's_rough_bulk_modulus_GPa": 240, "states_at_the_Fermi_level_per_eV_and_atom": 0.29, "mean_Bader_charges_e": {"C": -1.66, "Ta": 1.66}}}, "over_the_hops": {"on_Ta_sites": {"substitution_energy_eV": {"count": 4, "mean": {"r²SCAN": 0.91, "PBEsol": 0.83, "RPBE": 0.81}, "r²SCAN's_range": [0.75, 1.13], "r²SCAN's_standard_error": 0.08, "methods'_agreement_beyond_0.05_eV": {"on_each_member's_sign": {"agree": 4, "disagree": 0}, "on_each_pair's_order": {"agree": 5, "disagree": 0, "too_close_to_tell": 1}}}, "binding_to_the_vacancy_eV": {"count": 4, "mean": {"r²SCAN": -0.2, "PBEsol": -0.16, "RPBE": -0.15}, "r²SCAN's_range": [-0.32, -0.14], "r²SCAN's_standard_error": 0.04, "methods'_agreement_beyond_0.05_eV": {"on_each_member's_sign": {"agree": 4, "disagree": 0}, "on_each_pair's_order": {"agree": 3, "disagree": 0, "too_close_to_tell": 3}}}, "barrier_eV": {"count": 4, "mean": {"r²SCAN": 1.41, "PBEsol": 1.5, "RPBE": 1.37}, "r²SCAN's_range": [1.02, 1.77], "r²SCAN's_standard_error": 0.15, "methods'_agreement_beyond_0.05_eV": {"on_each_member's_sign": {"agree": 4, "disagree": 0}, "on_each_pair's_order": {"agree": 5, "disagree": 0, "too_close_to_tell": 1}}}, "activation_over_the_host's_own_atom_eV": {"count": 4, "mean": {"r²SCAN": 0.19, "PBEsol": 0.17, "RPBE": 0.14}, "r²SCAN's_range": [-0.15, 0.46], "r²SCAN's_standard_error": 0.13, "methods'_agreement_beyond_0.05_eV": {"on_each_member's_sign": {"agree": 4, "disagree": 0}, "on_each_pair's_order": {"agree": 5, "disagree": 0, "too_close_to_tell": 1}}}}}, "hops": [{"hop": 1, "cell": 1, "between_sites_of": "Ta", "barrier_eV": {"r²SCAN": 1.02, "PBEsol": 1.12, "RPBE": 1.1}, "end_over_start_eV": {"r²SCAN": -0.06, "PBEsol": 0.09, "RPBE": 0.06}, "substitution_energy_eV": {"r²SCAN": 0.87, "PBEsol": 0.8, "RPBE": 0.78}, "binding_to_the_vacancy_eV": {"r²SCAN": -0.17, "PBEsol": -0.08, "RPBE": -0.05}, "activation_over_the_host's_own_atom_eV": {"r²SCAN": 0.25, "PBEsol": 0.15, "RPBE": 0.16}, "barrier_of_the_host's_own_atom_eV": {"r²SCAN": 0.95, "PBEsol": 1.05, "RPBE": 0.99}, "log10_of_the_hop's_rate_per_s": {"100 °C": {"r²SCAN": -0.9, "PBEsol": -2.2, "RPBE": -2.0, "spread": 1.3}, "400 °C": {"r²SCAN": 5.5, "PBEsol": 4.8, "RPBE": 4.9, "spread": 0.7}}, "in_r²SCAN": {"with_no_vacancy": {"distance_from_the_site_Å": 0.1, "neighbours": {"C": {"count": 5, "shortest_Å": 2.13, "mean_Å": 2.35}, "Ta": {"count": 10, "shortest_Å": 2.89, "mean_Å": 3.1}}, "charge_e": 0.81, "volume_Å³": 15.2, "moment_μB": 0.0}, "at_the_start": {"neighbours": {"C": {"count": 4, "shortest_Å": 1.95, "mean_Å": 2.1}, "Ta": {"count": 9, "shortest_Å": 2.95, "mean_Å": 3.19}}, "charge_e": 1.24, "volume_Å³": 14.3, "moment_μB": 0.0, "atoms_near": "C -1.52 0.01 1.23; C -1.05 -1.54 -0.75; C 1.26 -0.98 1.43; C 0.60 1.84 -1.23; Ta 0.67 -2.84 0.44; Ta -0.45 -1.14 2.71; Ta 0.06 3.03 0.43; Ta 2.95 -0.99 0.11; Ta 1.80 0.94 2.43; C 2.67 -0.01 -1.79; Ta 2.75 1.72 -0.32; Ta -1.41 1.75 2.42; Ta -0.35 -2.22 -2.59; Ta 1.13 0.94 -3.12"}, "at_the_top": {"neighbours": {"C": {"count": 5, "shortest_Å": 1.89, "mean_Å": 2.26}, "Ta": {"count": 8, "shortest_Å": 3.0, "mean_Å": 3.36}}, "charge_e": 1.42, "volume_Å³": 14.4, "moment_μB": 0.0, "atoms_near": "C -0.08 -1.60 -1.00; C 0.32 -0.29 1.90; C -1.11 1.17 -1.47; C 2.14 1.42 -0.55; C -2.04 0.15 -1.68; Ta 0.49 2.53 -1.54; C -2.80 0.11 1.09; Ta -0.24 -0.27 -3.01; C -0.50 2.65 1.66; Ta -1.72 -0.86 2.63; C -0.32 3.28 0.39; Ta 1.67 2.64 1.12; Ta 0.22 1.36 3.20; Ta -0.92 -3.40 0.02; Ta 1.37 -2.68 -1.89"}, "moving_most_across_the_top": "the guest", "at_the_end": {"neighbours": {"C": {"count": 5, "shortest_Å": 1.99, "mean_Å": 2.11}, "Ta": {"count": 8, "shortest_Å": 2.84, "mean_Å": 3.27}}, "charge_e": 1.46, "volume_Å³": 13.2, "moment_μB": 0.0}, "jump_Å": 2.61, "neighbours_left_behind": 10, "other_atoms_that_moved_over_1_Å": ["C 1.3"], "band": [[0.0, 0.0], [0.2, 0.06], [0.7, 0.63], [1.4, 0.65], [1.9, 1.04], [2.3, 0.31], [2.6, -0.05]], "moved_with_spin": false, "rise_in_the_cell's_pressure_from_start_to_top_GPa": 0.11, "estimated_change_at_a_relaxed_volume_eV": {"barrier": 0.0}}}, {"hop": 2, "cell": 2, "between_sites_of": "Ta", "barrier_eV": {"r²SCAN": 1.36, "PBEsol": 1.36, "RPBE": 1.29}, "end_over_start_eV": {"r²SCAN": -0.03, "PBEsol": 0.31, "RPBE": 0.05}, "substitution_energy_eV": {"r²SCAN": 0.75, "PBEsol": 0.68, "RPBE": 0.67}, "binding_to_the_vacancy_eV": {"r²SCAN": -0.32, "PBEsol": -0.29, "RPBE": -0.29}, "activation_over_the_host's_own_atom_eV": {"r²SCAN": 0.2, "PBEsol": 0.18, "RPBE": 0.16}, "barrier_of_the_host's_own_atom_eV": {"r²SCAN": 1.48, "PBEsol": 1.48, "RPBE": 1.42}, "vacancy's_formation_energy_with_no_guest_eV": {"r²SCAN": 2.58, "PBEsol": 2.63, "RPBE": 2.32}, "log10_of_the_hop's_rate_per_s": {"100 °C": {"r²SCAN": -5.5, "PBEsol": -5.5, "RPBE": -4.5, "spread": 1.0}, "400 °C": {"r²SCAN": 3.0, "PBEsol": 2.9, "RPBE": 3.5, "spread": 0.6}}, "in_r²SCAN": {"with_no_vacancy": {"distance_from_the_site_Å": 0.1, "neighbours": {"C": {"count": 5, "shortest_Å": 2.17, "mean_Å": 2.24}, "Ta": {"count": 10, "shortest_Å": 2.7, "mean_Å": 3.09}}, "charge_e": 0.96, "volume_Å³": 13.5, "moment_μB": 0.0}, "at_the_start": {"neighbours": {"C": {"count": 5, "shortest_Å": 2.07, "mean_Å": 2.23}, "Ta": {"count": 9, "shortest_Å": 2.86, "mean_Å": 3.12}}, "charge_e": 1.15, "volume_Å³": 13.6, "moment_μB": 0.0, "atoms_near": "C 0.12 -0.65 1.96; C -1.13 1.84 0.03; C 1.74 1.10 0.83; C -0.96 -2.05 -0.56; C 0.79 0.56 -2.18; Ta 2.40 -0.87 1.29; Ta 0.32 2.50 1.50; Ta -1.26 -2.20 1.49; Ta -0.43 -1.53 -2.56; Ta 2.04 2.02 -1.13; Ta 1.09 -2.93 -0.32; C 0.37 1.91 -2.62; Ta -2.69 1.39 -1.31; Ta -3.04 -1.31 -0.74; C -2.96 -1.02 1.38; Ta 2.61 -0.68 -2.14; C -2.18 -0.24 -2.72"}, "at_the_top": {"neighbours": {"C": {"count": 5, "shortest_Å": 2.03, "mean_Å": 2.3}, "Ta": {"count": 8, "shortest_Å": 2.73, "mean_Å": 3.13}}, "charge_e": 1.21, "volume_Å³": 14.0, "moment_μB": 0.0, "atoms_near": "C -0.29 1.94 -0.54; C 0.83 -0.86 1.71; C -1.90 -1.05 0.82; C -0.08 -2.13 -1.01; C 2.52 0.98 0.38; Ta -0.35 -2.51 1.03; Ta -2.22 -1.43 -1.26; Ta 1.21 2.51 1.01; Ta -1.99 1.41 -1.75; C -0.50 1.77 2.56; Ta 2.86 -0.99 0.90; C 1.61 0.46 -2.74; C -1.27 -0.26 -3.04; Ta 0.46 -1.59 -2.98; Ta -1.66 2.83 0.92; Ta -3.29 0.43 1.02"}, "moving_most_across_the_top": "the guest", "at_the_end": {"neighbours": {"C": {"count": 5, "shortest_Å": 2.03, "mean_Å": 2.11}, "Ta": {"count": 8, "shortest_Å": 2.87, "mean_Å": 3.1}}, "charge_e": 1.38, "volume_Å³": 12.4, "moment_μB": 0.0}, "jump_Å": 2.41, "neighbours_left_behind": 8, "other_atoms_that_moved_over_1_Å": [], "band": [[0.0, 0.0], [0.3, 0.55], [0.9, 1.28], [1.4, 1.06], [1.8, 0.51], [2.2, -0.09], [2.3, -0.17], [2.3, 0.05], [2.4, -0.1]], "band's_warnings": ["neb_end_point"], "moved_with_spin": false, "rise_in_the_cell's_pressure_from_start_to_top_GPa": 0.38, "estimated_change_at_a_relaxed_volume_eV": {"barrier": 0.03}}}, {"hop": 3, "cell": 2, "between_sites_of": "Ta", "barrier_eV": {"r²SCAN": 1.77, "PBEsol": 1.76, "RPBE": 1.65}, "end_over_start_eV": {"r²SCAN": -1.06, "PBEsol": -0.8, "RPBE": -0.97}, "substitution_energy_eV": {"r²SCAN": 1.13, "PBEsol": 0.99, "RPBE": 1.0}, "binding_to_the_vacancy_eV": {"r²SCAN": -0.18, "PBEsol": -0.17, "RPBE": -0.15}, "activation_over_the_host's_own_atom_eV": {"r²SCAN": 0.46, "PBEsol": 0.46, "RPBE": 0.4}, "barrier_of_the_host's_own_atom_eV": {"r²SCAN": 1.49, "PBEsol": 1.47, "RPBE": 1.4}, "vacancy's_formation_energy_with_no_guest_eV": {"PBEsol": 3.8, "RPBE": 3.34}, "log10_of_the_hop's_rate_per_s": {"100 °C": {"r²SCAN": -11.0, "PBEsol": -10.8, "RPBE": -9.4, "spread": 1.6}, "400 °C": {"r²SCAN": -0.1, "PBEsol": 0.0, "RPBE": 0.8, "spread": 0.9}}, "in_r²SCAN": {"with_no_vacancy": {"distance_from_the_site_Å": 0.1, "neighbours": {"C": {"count": 5, "shortest_Å": 2.08, "mean_Å": 2.19}, "Ta": {"count": 9, "shortest_Å": 2.82, "mean_Å": 3.13}}, "charge_e": 1.23, "volume_Å³": 13.3, "moment_μB": 0.0}, "at_the_start": {"neighbours": {"C": {"count": 5, "shortest_Å": 2.05, "mean_Å": 2.2}, "Ta": {"count": 8, "shortest_Å": 2.87, "mean_Å": 3.17}}, "charge_e": 1.38, "volume_Å³": 13.7, "moment_μB": 0.0, "atoms_near": "C 1.62 -1.21 0.34; C -1.19 -1.06 1.33; C -0.36 1.41 -1.70; C -0.52 -1.59 -1.49; C -1.22 1.68 1.12; Ta -1.90 -0.09 -2.15; Ta -2.91 0.42 0.50; Ta -0.68 0.57 2.91; C 1.54 1.44 2.23; Ta 1.08 -2.81 -0.83; Ta -1.77 -2.72 -0.02; Ta 0.78 -2.31 2.16; C -2.34 -0.89 2.15; Ta 1.22 2.79 -1.42; Ta -1.80 2.88 -0.67"}, "at_the_top": {"neighbours": {"C": {"count": 4, "shortest_Å": 2.02, "mean_Å": 2.19}, "Ta": {"count": 5, "shortest_Å": 2.84, "mean_Å": 3.27}}, "charge_e": 1.4, "volume_Å³": 14.7, "moment_μB": 0.0, "atoms_near": "C 0.39 -1.97 0.15; C 1.42 0.89 -1.21; C 0.71 0.73 1.93; C -1.60 0.69 -1.76; C -2.34 0.97 1.15; Ta -0.24 2.25 -1.71; Ta -1.32 -0.23 2.64; C 1.02 -0.32 2.87; Ta -0.94 2.68 1.71; C 2.03 1.95 -2.01; C 0.39 3.49 0.18; Ta 1.98 2.63 1.39"}, "moving_most_across_the_top": "the guest", "at_the_end": {"neighbours": {"C": {"count": 5, "shortest_Å": 1.86, "mean_Å": 2.1}, "Ta": {"count": 8, "shortest_Å": 2.89, "mean_Å": 3.29}}, "charge_e": 1.41, "volume_Å³": 13.5, "moment_μB": 0.0}, "jump_Å": 2.7, "neighbours_left_behind": 9, "other_atoms_that_moved_over_1_Å": [], "band": [[0.0, 0.0], [0.1, 0.48], [0.1, 0.74], [0.4, 1.22], [0.5, 0.64], [0.9, 1.4], [1.5, 1.86], [2.1, 1.14], [2.6, -0.59], [2.8, -0.67], [2.7, -1.18]], "moved_with_spin": false, "rise_in_the_cell's_pressure_from_start_to_top_GPa": 0.35, "estimated_change_at_a_relaxed_volume_eV": {"barrier": 0.01}}}, {"hop": 4, "cell": 3, "between_sites_of": "Ta", "barrier_eV": {"r²SCAN": 1.47, "PBEsol": 1.75, "RPBE": 1.46}, "end_over_start_eV": {"r²SCAN": 0.31, "PBEsol": 0.34, "RPBE": 0.3}, "substitution_energy_eV": {"r²SCAN": 0.88, "PBEsol": 0.84, "RPBE": 0.8}, "binding_to_the_vacancy_eV": {"r²SCAN": -0.14, "PBEsol": -0.08, "RPBE": -0.11}, "activation_over_the_host's_own_atom_eV": {"r²SCAN": -0.15, "PBEsol": -0.12, "RPBE": -0.15}, "barrier_of_the_host's_own_atom_eV": {"r²SCAN": 1.77, "PBEsol": 1.96, "RPBE": 1.72}, "vacancy's_formation_energy_with_no_guest_eV": {"r²SCAN": 3.44, "PBEsol": 4.07, "RPBE": 3.24}, "log10_of_the_hop's_rate_per_s": {"100 °C": {"r²SCAN": -7.0, "PBEsol": -10.7, "RPBE": -6.8, "spread": 3.9}, "400 °C": {"r²SCAN": 2.1, "PBEsol": 0.0, "RPBE": 2.2, "spread": 2.2}}, "in_r²SCAN": {"with_no_vacancy": {"distance_from_the_site_Å": 0.0, "neighbours": {"C": {"count": 4, "shortest_Å": 2.15, "mean_Å": 2.27}, "Ta": {"count": 13, "shortest_Å": 3.0, "mean_Å": 3.28}}, "charge_e": 0.74, "volume_Å³": 16.4, "moment_μB": 0.0}, "at_the_start": {"neighbours": {"C": {"count": 4, "shortest_Å": 2.03, "mean_Å": 2.28}, "Ta": {"count": 12, "shortest_Å": 3.03, "mean_Å": 3.3}}, "charge_e": 0.83, "volume_Å³": 16.7, "moment_μB": 0.0, "atoms_near": "C -1.91 -0.13 0.67; C 1.58 1.14 0.99; C 0.66 1.29 -1.89; C 0.00 -1.55 -2.01; Ta 0.87 0.47 2.86; Ta 1.77 -0.41 -2.48; Ta 0.83 -2.42 1.75; Ta 2.12 2.22 -0.76; Ta -1.34 -0.30 -2.97; Ta 0.21 2.98 1.41; C -1.76 2.79 0.31; Ta -1.93 -1.25 2.48; Ta -3.15 1.00 -0.76; Ta 3.41 -0.17 0.25; C -0.01 1.39 -3.17; Ta -0.61 3.03 -1.59; Ta -2.52 1.43 1.92; Ta 1.15 -3.11 -1.16"}, "at_the_top": {"neighbours": {"C": {"count": 3, "shortest_Å": 1.97, "mean_Å": 2.25}, "Ta": {"count": 7, "shortest_Å": 2.68, "mean_Å": 3.16}}, "charge_e": 0.77, "volume_Å³": 18.4, "moment_μB": 0.7, "cell's_moment_μB": 0.7, "moment's_size_in_each_method_μB": {"r²SCAN": 0.6, "PBEsol": 0.0, "RPBE": 0.0}, "atoms_near": "C -1.70 0.67 0.73; C 0.51 -0.55 -2.03; C 0.32 -2.59 0.25; Ta 1.37 -1.40 1.83; Ta -1.44 -0.29 2.58; Ta 1.73 -2.12 -1.19; Ta -0.85 0.72 -2.97; C 2.13 2.27 1.05; Ta 2.26 0.65 -2.45; C 1.30 2.46 -2.03; Ta 1.39 1.45 2.81; Ta -2.61 2.15 -0.73"}, "moving_most_across_the_top": "the guest", "at_the_end": {"neighbours": {"C": {"count": 4, "shortest_Å": 2.03, "mean_Å": 2.21}, "Ta": {"count": 9, "shortest_Å": 2.98, "mean_Å": 3.22}}, "charge_e": 1.18, "volume_Å³": 15.2, "moment_μB": 0.0}, "jump_Å": 2.59, "neighbours_left_behind": 9, "other_atoms_that_moved_over_1_Å": [], "band": [[0.0, 0.0], [0.1, 0.01], [0.4, 0.55], [1.1, 1.52], [1.8, 1.04], [2.3, 0.65], [2.6, 0.28], [2.6, 0.19]], "moved_with_spin": false, "rise_in_the_cell's_pressure_from_start_to_top_GPa": 1.2, "estimated_change_at_a_relaxed_volume_eV": {"barrier": -0.03}}}], "run_times": ["r²SCAN relaxations and elastic bands in our DFT code, for a hop into a vacancy, 8 runs (111 atoms): 25 to 54 s each on one H200.", "searches for lower electronic states, and single points in r²SCAN, PBEsol and RPBE, in our DFT code, 13 runs (111 to 112 atoms): 33 to 118 s each on one H200.", "a search for paths on the learned potential PET-MAD-S 1.6, 4 runs (111 atoms): 579 to 1,198 s each on 4 vCPUs (AMD EPYC, Intel Xeon).", "r²SCAN relaxations in our DFT code, of a guest on the host's site, 4 runs (112 atoms): 180 to 293 s each on 8 vCPUs (AMD EPYC, Intel Xeon).", "searches for lower electronic states, and single points in r²SCAN, PBEsol and RPBE, in our DFT code, 2 runs (112 atoms): 33 to 35 s each on one H100.", "r²SCAN relaxation of an element's crystal in our DFT code, 2 runs (1 atoms): 9 to 11 s each on 8 vCPUs (AMD EPYC).", "PBEsol relaxation of an element's crystal in our DFT code, 2 runs (1 atoms): 7 to 8 s each on 8 vCPUs (AMD EPYC).", "RPBE relaxation of an element's crystal in our DFT code, 2 runs (1 atoms): 6 to 9 s each on 8 vCPUs (AMD EPYC)."]}